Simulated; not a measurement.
{"defect": "a vacancy of N", "place": "3.2 Å into the GaN from interface 2, the N face, (000-1), of GaN under SiO₂", "stack": "SiO₂ on the polar faces of GaN", "series": ["the N vacancy in a stack of SiO₂ on the polar faces of GaN, by its depth at interface 2, the N face, (000-1), of GaN under SiO₂"], "model": "The clean cell has 266 atoms and is 11.5 × 11.5 Å in the plane. It repeats 12 Å of GaN and 13 Å of amorphous SiO₂, with no vacuum. In the plane the GaN has r²SCAN's lattice constant (a = 3.184 Å). The film is one small, fully bonded network of about 2.3 g/cm³, which stands in for the glass. Interface 1 has 12 Ga–O bonds to the film. Interface 2 has seven N–Si and four N–Ga bonds to the film, with four Ga atoms in the film beside it. Both faces' bonding was chosen by counting electrons, to fill every bond and to offset the crystal's polarisation. The cell has one threefold Ga atom and three threefold O atoms. The cell is one of 48 networks that were annealed by switching bonds under a model of springs, with six H atoms on chosen sorts of site. The learned potential PET-MAD relaxed the lowest, and r²SCAN chose among eight for a low energy, a clean gap, a small field in the channel and a usual density. The cell was aged until 47 anneals and pushes with PET-MAD proposed nothing that r²SCAN put 0.01 eV lower. r²SCAN then relaxed its atoms and its period. A real interface has many local structures, and this is only one.", "method": "Plane-wave PAW DFT in our DFT code, with waves that fade out about a cutoff of 510 eV and end at 561, the one k-point (¼, ¼, ¼) and 0.01 eV of Gaussian smearing. The meta-GGA r²SCAN and the screened hybrid HSE06 each relaxed all the atoms, at a fixed lattice. The learned potential PET-MAD, which knows no charge, relaxed 86 starts near this site and proposed 32 forms. Rough neutral single points, and then the relaxed states' orbitals, suggested which charges could be stable with the Fermi level between about -0.2 and 3.5 eV on HSE06's scale below. No charge past ±4 was tried, nor past ±2 in a cell that differs from the clean one only by an O atom or an added H. r²SCAN relaxed the likeliest forms, and some that were built by rule, with the charge +3, +2, +1, 0, −1, −2, −3 or −4. In each charge that it held, it also relaxed any new form among the lowest two that another learned potential found from those forms and 32 or more distortions. That search had two rounds, whose starts and forms are counted together, repeats included. The second had more and other distortions, and handed up to twice as many forms to r²SCAN. In the end, in the model of the images, one Gaussian and its dipole were replaced, unless that gave a lower energy, by three Gaussian charges of either sign, at the defect's centre and 4 Å above and below it, which add up to its own and are fitted to the far atoms' potential. The forms were then ranked again. HSE06 relaxed the lowest of them and further starts, with the charge +3, +2, +1, 0, −1 or −2. Each charge's lowest state was then solved again, in every functional, with a free spin and a search for lower electronic states. A charge counts only if it stays at the defect. Its periodic images are removed by this study's own solution of Komsa and Pasquarello's model, with a Gaussian charge and a fitted dipole between layers of calculated permittivity, lined up at the far atoms. As a check, HSE06 relaxed each state again in a cell of twice the area, without that search. A layer's band edges are calculated apart, in the same functional on a k-mesh, and lined up by the potential at its inner atoms. They are the bulk material's, and lack a thin layer's confinement, though a monolayer's are those of the lone sheet. A crystal's have r²SCAN's shift from spin–orbit coupling, which nothing else has, and a glass's lie in the tails of its bands. No energy has vibrations or temperature.", "known_errors": "Against 10 measured levels of dangling bonds at Si and SiC under SiO₂, HSE06 was 0.58 eV off on average (28% of the gap). That failed our check, as it did no better between like cases than predicting no change. On Si its +1/0 levels were on average 0.31 eV too low (28%), and its 0/−1 levels 0.13 eV too high (12%). On SiC those of a C adatom over a second-layer C, which may not be the measured centre, were 2.01 eV too high (62%). On the hollow site, which was tried afterwards, its +1/0 level was 0.43 eV too low (13%), and its 0/−1 level 0.92 eV too high (28%). Against 46 measured levels of main-group defects in bulk crystals, placed in the middle of such stacks' channels, HSE06 gave a value for 43, and was 0.13 eV off on average (7% of the gap). That missed our marks, but beat predicting no change between like cases. Against 24 measured levels of transition metals placed likewise, HSE06 was 0.18 eV off on average (13% of the gap). That passed our check. Against 9 measured levels in insulators, which are less surely assigned, HSE06 gave a value for 7, and was 0.54 eV off on average (8% of the insulator's calculated gap), mostly too low. That missed our marks, but beat predicting no change between like cases. Against 36 measured valence offsets at insulators, HSE06 was 0.73 eV off on average (36% of their size), mostly too low. That missed our marks, but beat predicting no change between like cases. HSE06's isotropic hyperfine couplings were a median of 22% from 9 measured ones. That missed our marks, but beat predicting no change between like cases. This stack's HSE06 barrier for holes from GaN into amorphous SiO₂, at its (0001) face, is 1.16 eV (53%) under the median of 4 laboratories' measurements, which span 1.4 eV. This stack's HSE06 barrier for holes from GaN into amorphous SiO₂, at its (000-1) face, is 1.60 eV (60%) under the median of 2 laboratories' measurements, which span 1.1 eV. This stack's HSE06 barrier for electrons from GaN into amorphous SiO₂, at its (0001) face, is 0.31 eV (11%) over one laboratory's measurement. This stack's HSE06 barrier for electrons from GaN into amorphous SiO₂, at its (000-1) face, is 1.10 eV (52%) over one laboratory's measurement. A 4×4 k-mesh moved r²SCAN's formation energies of seven defects by up to 0.03 eV (about 1%) in a stack on Si that is 12 Å wide, and a Si vacancy's by 0.18 eV (about 5%) in one of 11 Å. The search for forms had one round unless the method says two, and it can miss a lower one, above all in a glass. After one round, a harder search put some charge over 0.1 eV lower in r²SCAN in 18 of 70 random defects, by 0.55 eV on average (19% of those formation energies) and up to 1.3. After two, a third round did so in 8 of 50 others, by 0.47 eV on average (23% of those formation energies) and up to 1.0. A state with fewer than two unpaired electrons had our DFT code's light search for lower electronic states, and its standard one lowered none of 180 such states. In 139 defects, VASP's r²SCAN levels on the same structures differed by 0.02 eV on average (0.8% of the first layer's HSE06 gap).", "conventions": "Edges, levels and orbitals count from each functional's own valence edge of GaN, where that layer comes nearest to the defect. A formation energy has the Fermi level there, and exchanges atoms with N₂ molecules. Atoms keep their numbers in the clean stack. The near atoms' places count from the defect's centre, with z across the layers. Each is at its periodic image nearest that, so a bond may cross the cell's edge. An IAO charge is an atom's charge in our DFT code's intrinsic atomic orbitals. A distortion includes any shift of whole layers against each other, which so small a cell can exaggerate.", "the_site_in_the_clean_stack_in_HSE06": {"atoms": [{"atom": "N39", "bonds_angstrom": ["Ga 1.947", "Ga 1.961", "Ga 1.962", "Ga 1.999"], "bond_angles_degrees": [106.9, 107.5, 107.9, 111.1, 111.3, 111.9], "iao_charge": -0.85}], "distances_between_its_neighbours_angstrom": [3.15, 3.15, 3.16, 3.25, 3.27, 3.28]}, "band_edges_eV": {"HSE06": {"GaN": {"valence": 0.0, "conduction": 3.21}, "amorphous SiO₂": {"valence": -1.07, "conduction": 6.41}}, "HISS": {"GaN": {"valence": 0.0, "conduction": 4.06}, "amorphous SiO₂": {"valence": -1.29, "conduction": 7.25}}, "TASK": {"GaN": {"valence": 0.0, "conduction": 3.11}, "amorphous SiO₂": {"valence": -0.91, "conduction": 7.59}}, "r²SCAN": {"GaN": {"valence": 0.0, "conduction": 2.36}, "amorphous SiO₂": {"valence": -0.76, "conduction": 5.6}}, "G₀W₀ from HSE06, in the bulk crystal, on HSE06's scale, with no like correction to the defect's levels": {"known_error": "G₀W₀'s edges aren't shown to be better than the hybrids'. It has no vertex terms or vibrations, its gap of Si is 1.41 eV, or 26% over the 1.12 measured at room temperature, and a start from r²SCAN made seven crystals' gaps 6 to 15% narrower.", "GaN": {"valence": -0.8, "conduction": 3.11}}}, "lowest held charges as the Fermi level rises through the gap of GaN": {"HSE06": ["+3", "+1", "−1"], "HISS": ["+3", "+1", "−1"], "TASK": ["+3", "+1", "−1"], "r²SCAN": ["+3", "+1", "0"]}, "charge_transition_levels": [{"charges": "+3/+2", "eV": {"HSE06": 0.69, "HISS": 1.06, "TASK": 0.24, "r²SCAN": 0.09}, "against GaN": {"in the gap": ["HSE06", "HISS", "TASK", "r²SCAN"]}, "in_HSE06": {"both_charges_can_be_the_lowest": false, "mass_weighted_distortion_angstrom_root_u": 3.9, "from the edges of GaN, eV": {"over_valence": 0.69, "under_conduction": 2.52}, "from the edges of amorphous SiO₂, eV": {"over_valence": 1.76, "under_conduction": 5.72}, "at the fixed atoms of charge +3": {"vertical_level_eV": 1.73, "relaxation_energy_eV": 1.04}, "at the fixed atoms of charge +2": {"vertical_level_eV": -0.24, "relaxation_energy_eV": 0.93}, "eV in a cell of twice the area": 0.69}}, {"charges": "+3/+1", "eV": {"HSE06": 0.6, "HISS": 0.97, "TASK": 0.25, "r²SCAN": 0.02}, "against GaN": {"in the gap": ["HSE06", "HISS", "TASK", "r²SCAN"]}, "in_HSE06": {"both_charges_can_be_the_lowest": true, "mass_weighted_distortion_angstrom_root_u": 12.9, "note": "The two charges differ in their bonds, so the distortion and any relaxation energy include that rebonding, which may have a barrier.", "from the edges of GaN, eV": {"over_valence": 0.6, "under_conduction": 2.61}, "from the edges of amorphous SiO₂, eV": {"over_valence": 1.66, "under_conduction": 5.81}, "eV in a cell of twice the area": 0.58}}, {"charges": "+2/+1", "eV": {"HSE06": 0.5, "HISS": 0.87, "TASK": 0.25, "r²SCAN": -0.05}, "against GaN": {"in the gap": ["HSE06", "HISS", "TASK"], "under the valence edge": ["r²SCAN"]}, "in_HSE06": {"both_charges_can_be_the_lowest": false, "mass_weighted_distortion_angstrom_root_u": 10.8, "note": "The two charges differ in their bonds, so the distortion and any relaxation energy include that rebonding, which may have a barrier.", "from the edges of GaN, eV": {"over_valence": 0.5, "under_conduction": 2.71}, "from the edges of amorphous SiO₂, eV": {"over_valence": 1.57, "under_conduction": 5.9}, "at the fixed atoms of charge +2": {"vertical_level_eV": 1.65, "relaxation_energy_eV": 1.15}, "at the fixed atoms of charge +1": {"vertical_level_eV": -0.39, "relaxation_energy_eV": 0.89}, "eV in a cell of twice the area": 0.46}}, {"charges": "+1/0", "eV": {"HSE06": 2.97, "HISS": 3.45, "TASK": 2.53, "r²SCAN": 2.3}, "against GaN": {"in the gap": ["HSE06", "HISS", "TASK", "r²SCAN"]}, "in_HSE06": {"both_charges_can_be_the_lowest": false, "mass_weighted_distortion_angstrom_root_u": 6.3, "note": "The two charges differ in their bonds, so the distortion and any relaxation energy include that rebonding, which may have a barrier.", "from the edges of GaN, eV": {"over_valence": 2.97, "under_conduction": 0.24}, "from the edges of amorphous SiO₂, eV": {"over_valence": 4.03, "under_conduction": 3.44}, "at the fixed atoms of charge +1": {"vertical_level_eV": 3.77, "relaxation_energy_eV": 0.8}, "at the fixed atoms of charge 0": {"vertical_level_eV": 1.95, "relaxation_energy_eV": 1.02}, "eV in a cell of twice the area": 2.97}}, {"charges": "+1/−1", "eV": {"HSE06": 2.96, "HISS": 3.44, "TASK": 2.52, "r²SCAN": 2.34}, "against GaN": {"in the gap": ["HSE06", "HISS", "TASK", "r²SCAN"]}, "in_HSE06": {"both_charges_can_be_the_lowest": true, "mass_weighted_distortion_angstrom_root_u": 9.2, "note": "The two charges differ in their bonds, so the distortion and any relaxation energy include that rebonding, which may have a barrier.", "from the edges of GaN, eV": {"over_valence": 2.96, "under_conduction": 0.25}, "from the edges of amorphous SiO₂, eV": {"over_valence": 4.03, "under_conduction": 3.44}, "eV in a cell of twice the area": 2.97}}, {"charges": "0/−1", "eV": {"HSE06": 2.96, "HISS": 3.43, "TASK": 2.51, "r²SCAN": 2.38}, "against GaN": {"in the gap": ["HSE06", "HISS", "TASK"], "over the conduction edge": ["r²SCAN"]}, "in_HSE06": {"both_charges_can_be_the_lowest": false, "mass_weighted_distortion_angstrom_root_u": 3.8, "from the edges of GaN, eV": {"over_valence": 2.96, "under_conduction": 0.25}, "from the edges of amorphous SiO₂, eV": {"over_valence": 4.02, "under_conduction": 3.45}, "at the fixed atoms of charge 0": {"vertical_level_eV": 3.78, "relaxation_energy_eV": 0.83}, "at the fixed atoms of charge −1": {"vertical_level_eV": 2.11, "relaxation_energy_eV": 0.84}, "eV in a cell of twice the area": 2.97}}], "U = E(q+1) + E(q−1) − 2E(q), in eV, by q": {"+2": {"HSE06": -0.19, "HISS": -0.18, "TASK": 0.0, "r²SCAN": -0.13}, "+1": {"HSE06": 2.46, "HISS": 2.58, "TASK": 2.28, "r²SCAN": 2.34}, "0": {"HSE06": -0.01, "HISS": -0.03, "TASK": -0.02, "r²SCAN": 0.08}}, "charge_states": [{"charge": "+3", "formation_energy_eV": {"HSE06": -0.31, "HISS": -1.01, "r²SCAN": 1.61}, "in_HSE06": {"net_spin_moment_mu_B": 0, "atoms": [{"atom": "Ga51", "bonds_angstrom": {"N37": 1.861, "N66": 1.868, "N36": 1.873}, "bond_angles_degrees": [114.9, 119.3, 121.1], "iao_charge": 0.87, "iao_charge_in_the_clean_stack": 0.84}, {"atom": "Ga56", "bonds_angstrom": {"N38": 1.869, "N71": 1.871, "N42": 1.874}, "bond_angles_degrees": [117.0, 118.5, 119.7], "iao_charge": 0.89, "iao_charge_in_the_clean_stack": 0.85}, {"atom": "Ga57", "bonds_angstrom": {"N32": 1.874, "N34": 1.876, "N72": 1.915}, "bond_angles_degrees": [111.2, 111.7, 124.8], "iao_charge": 0.9, "iao_charge_in_the_clean_stack": 0.84}, {"atom": "Ga24", "bonds_angstrom": {"N12": 1.816, "N6": 1.927, "N11": 1.971, "O160": 2.194}, "bond_angles_degrees": [75.9, 108.1, 109.6, 115.2, 115.4, 122.1], "iao_charge": 0.91, "iao_charge_in_the_clean_stack": 0.84}, {"atom": "N12", "bonds_angstrom": {"Ga24": 1.816, "Ga17": 1.896, "Ga19": 1.898}, "bond_angles_degrees": [113.4, 119.0, 120.7], "iao_charge": -0.89, "iao_charge_in_the_clean_stack": -0.86}, {"atom": "Ga157", "bonds_angstrom": {"O158": 1.723, "O159": 1.753, "O160": 1.825}, "bond_angles_degrees": [103.2, 120.1, 127.4], "iao_charge": 1.3, "iao_charge_in_the_clean_stack": 1.11}], "distances_across_the_defect_angstrom": {"Ga51–Ga57": 3.77, "Ga56–Ga57": 3.8, "Ga51–Ga56": 3.84, "Ga57–Ga24": 4.08, "Ga51–Ga24": 4.19, "Ga56–Ga24": 4.26}, "new_bonds_angstrom": {"Ga24–O160": 2.19}, "broken_bonds_angstrom": {"N12–Ga157": 3.98}, "largest_move_of_a_host_atom_angstrom": {"within 5 Å": 0.79, "beyond": 1.18}, "localised_orbitals": [{"eV": 1.55, "spin": "both", "filling": 0.0, "share_on_the_near_atoms": 0.84, "largest_shares": {"Ga56": 0.17, "Ga51": 0.17, "Ga57": 0.14, "N12": 0.06}}, {"eV": 3.64, "spin": "both", "filling": 0.0, "share_on_the_near_atoms": 0.48, "largest_shares": {"Ga56": 0.11, "Ga51": 0.09, "Ga157": 0.05, "N37": 0.05}}, {"eV": 3.71, "spin": "both", "filling": 0.0, "share_on_the_near_atoms": 0.51, "largest_shares": {"Ga57": 0.15, "Ga56": 0.07, "Ga157": 0.05, "Ga51": 0.04}}], "included_correction_for_periodic_images_eV": 1.24, "near_atoms_angstrom": {"Ga51": [-2.07, -0.57, 0.86], "Ga57": [0.57, 2.12, 0.79], "Ga56": [1.65, -1.51, 0.87], "N12": [0.44, 1.63, -1.82], "Ga24": [0.02, 0.11, -2.72], "N36": [-2.14, -2.22, -0.02], "N37": [-3.02, 0.79, 0.04], "N38": [0.93, -3.04, 0.06], "N11": [1.35, -1.33, -2.6], "N42": [3.14, -0.74, 0.03], "N66": [-1.72, -0.47, 2.69], "N72": [0.48, 1.8, 2.68], "N71": [1.38, -1.26, 2.7], "N32": [-0.89, 3.16, 0.22], "N34": [2.33, 2.34, 0.2], "Ga84": [0.06, 0.03, 3.36], "N6": [-1.8, -0.47, -2.94], "Ga17": [-0.84, 3.03, -1.73], "Ga19": [2.24, 2.25, -1.75], "O160": [0.98, 0.12, -4.69], "O159": [2.87, 2.2, -4.78], "Ga157": [1.48, 1.58, -5.66], "O158": [0.46, 2.67, -6.52]}}, "change of HSE06's formation energy in a cell of twice the area, eV": 0.02, "higher_forms_without_the_electronic_search": {"r²SCAN": [{"eV_higher": 0.15, "net_spin_moment_mu_B": 0, "new_bonds_angstrom": {"Ga24–O160": 2.04}}]}}, {"charge": "+2", "formation_energy_eV": {"HSE06": 0.38, "HISS": 0.05, "r²SCAN": 1.7}, "in_HSE06": {"net_spin_moment_mu_B": 1, "atoms": [{"atom": "Ga51", "bonds_angstrom": {"N37": 1.904, "N66": 1.907, "N36": 1.916}, "bond_angles_degrees": [109.4, 114.2, 116.8], "iao_charge": 0.73, "iao_charge_in_the_clean_stack": 0.84}, {"atom": "Ga56", "bonds_angstrom": {"N38": 1.91, "N71": 1.911, "N42": 1.919}, "bond_angles_degrees": [111.2, 114.3, 114.8], "iao_charge": 0.75, "iao_charge_in_the_clean_stack": 0.85}, {"atom": "Ga57", "bonds_angstrom": {"N32": 1.901, "N34": 1.904, "N72": 1.933}, "bond_angles_degrees": [109.5, 110.3, 118.1], "iao_charge": 0.8, "iao_charge_in_the_clean_stack": 0.84}, {"atom": "Ga24", "bonds_angstrom": {"N12": 1.797, "N6": 1.924, "N11": 1.96, "O160": 2.283}, "bond_angles_degrees": [74.8, 103.7, 107.0, 115.6, 117.6, 123.6], "iao_charge": 0.9, "iao_charge_in_the_clean_stack": 0.84}, {"atom": "N12", "bonds_angstrom": {"Ga24": 1.797, "Ga17": 1.874, "Ga19": 1.875}, "bond_angles_degrees": [115.1, 120.9, 123.4], "iao_charge": -0.9, "iao_charge_in_the_clean_stack": -0.86}, {"atom": "Ga157", "bonds_angstrom": {"O158": 1.726, "O159": 1.752, "O160": 1.803}, "bond_angles_degrees": [105.4, 120.2, 127.6], "iao_charge": 1.3, "iao_charge_in_the_clean_stack": 1.11}], "distances_across_the_defect_angstrom": {"Ga51–Ga56": 3.37, "Ga51–Ga57": 3.4, "Ga56–Ga57": 3.42, "Ga57–Ga24": 3.97, "Ga51–Ga24": 3.98, "Ga56–Ga24": 4.04}, "new_bonds_angstrom": {"Ga24–O160": 2.28}, "broken_bonds_angstrom": {"N12–Ga157": 3.77}, "largest_move_of_a_host_atom_angstrom": {"within 5 Å": 0.71, "beyond": 1.15}, "hirshfeld_spins": {"Ga56": 0.19, "Ga51": 0.19, "Ga57": 0.13, "N12": 0.06}, "hyperfine_couplings_MHz": [{"atom": "Ga56", "isotope": "Ga-69", "isotropic": 227.6, "principal_values": [185.8, 186.1, 311.0]}, {"atom": "Ga51", "isotope": "Ga-69", "isotropic": 199.6, "principal_values": [158.3, 158.6, 282.1]}, {"atom": "Ga57", "isotope": "Ga-69", "isotropic": 99.0, "principal_values": [73.3, 73.4, 150.2]}, {"atom": "Ga24", "isotope": "Ga-69", "isotropic": -15.8, "principal_values": [-17.3, -15.2, -14.8]}], "localised_orbitals": [{"eV": 0.03, "spin": "up", "filling": 1.0, "share_on_the_near_atoms": 0.82, "largest_shares": {"Ga56": 0.17, "Ga51": 0.17, "Ga57": 0.11, "N12": 0.08}}, {"eV": 1.43, "spin": "down", "filling": 0.0, "share_on_the_near_atoms": 0.85, "largest_shares": {"Ga51": 0.18, "Ga56": 0.18, "Ga57": 0.14, "N12": 0.06}}, {"eV": 3.27, "spin": "up", "filling": 0.0, "share_on_the_near_atoms": 0.45, "largest_shares": {"Ga51": 0.12, "Ga57": 0.08, "Ga56": 0.05, "N36": 0.04}}, {"eV": 3.51, "spin": "up", "filling": 0.0, "share_on_the_near_atoms": 0.7, "largest_shares": {"Ga56": 0.22, "Ga57": 0.11, "Ga51": 0.1, "N38": 0.05}}], "included_correction_for_periodic_images_eV": 0.59, "near_atoms_angstrom": {"Ga51": [-1.82, -0.52, 0.8], "Ga56": [1.45, -1.34, 0.81], "Ga57": [0.53, 1.95, 0.79], "N12": [0.46, 1.71, -2.0], "Ga24": [0.01, 0.11, -2.68], "N36": [-2.14, -2.22, -0.01], "N37": [-3.0, 0.77, 0.05], "N38": [0.92, -3.02, 0.07], "N42": [3.11, -0.74, 0.04], "N11": [1.35, -1.32, -2.61], "N32": [-0.87, 3.11, 0.22], "N66": [-1.72, -0.47, 2.71], "N34": [2.3, 2.32, 0.2], "N71": [1.37, -1.26, 2.72], "N72": [0.48, 1.8, 2.72], "Ga84": [0.05, 0.02, 3.38], "N6": [-1.81, -0.47, -2.93], "Ga17": [-0.83, 3.04, -1.74], "Ga19": [2.24, 2.26, -1.76], "O160": [1.0, 0.1, -4.74], "O159": [2.89, 2.21, -4.78], "Ga157": [1.48, 1.59, -5.63], "O158": [0.46, 2.67, -6.51]}}, "change of HSE06's formation energy in a cell of twice the area, eV": 0.02}, {"charge": "+1", "formation_energy_eV": {"HSE06": 0.88, "HISS": 0.92, "r²SCAN": 1.65}, "in_HSE06": {"net_spin_moment_mu_B": 0, "atoms": [{"atom": "Ga51", "bonds_angstrom": {"N66": 1.949, "N37": 1.951, "N36": 1.962}, "bond_angles_degrees": [104.1, 109.4, 111.1], "iao_charge": 0.62, "iao_charge_in_the_clean_stack": 0.84}, {"atom": "Ga56", "bonds_angstrom": {"N71": 1.95, "N38": 1.951, "N42": 1.961}, "bond_angles_degrees": [106.4, 108.9, 109.7], "iao_charge": 0.66, "iao_charge_in_the_clean_stack": 0.85}, {"atom": "Ga57", "bonds_angstrom": {"N72": 1.94, "N32": 1.944, "N34": 1.947}, "bond_angles_degrees": [107.0, 108.9, 109.4], "iao_charge": 0.66, "iao_charge_in_the_clean_stack": 0.84}, {"atom": "Ga24", "bonds_angstrom": {"N12": 1.883, "N6": 1.921, "N11": 1.965, "O160": 2.083}, "bond_angles_degrees": [77.5, 86.0, 107.8, 116.1, 121.1, 122.8], "iao_charge": 0.89, "iao_charge_in_the_clean_stack": 0.84}], "distances_across_the_defect_angstrom": {"Ga51–Ga57": 3.03, "Ga51–Ga56": 3.03, "Ga56–Ga57": 3.06, "Ga51–Ga24": 3.87, "Ga57–Ga24": 3.89, "Ga56–Ga24": 3.93}, "new_bonds_angstrom": {"Ga24–O160": 2.08}, "largest_move_of_a_host_atom_angstrom": {"within 5 Å": 0.72, "beyond": 0.18}, "localised_orbitals": [{"eV": -0.1, "spin": "both", "filling": 1.0, "share_on_the_near_atoms": 0.69, "largest_shares": {"Ga51": 0.12, "Ga56": 0.12, "Ga57": 0.12, "N66": 0.05}}, {"eV": 3.56, "spin": "both", "filling": 0.0, "share_on_the_near_atoms": 0.44, "largest_shares": {"Ga51": 0.11, "Ga57": 0.1, "Ga56": 0.04, "N36": 0.04}}, {"eV": 3.76, "spin": "both", "filling": 0.0, "share_on_the_near_atoms": 0.73, "largest_shares": {"Ga56": 0.22, "Ga57": 0.1, "Ga51": 0.09, "N32": 0.05}}, {"eV": 4.11, "spin": "both", "filling": 0.0, "share_on_the_near_atoms": 0.62, "largest_shares": {"Ga24": 0.14, "Ga51": 0.09, "Ga57": 0.06, "N12": 0.06}}], "included_correction_for_periodic_images_eV": 0.14, "near_atoms_angstrom": {"Ga51": [-1.64, -0.48, 0.75], "Ga57": [0.46, 1.71, 0.81], "Ga56": [1.3, -1.23, 0.77], "Ga24": [0.02, 0.08, -2.7], "N37": [-2.99, 0.74, 0.06], "N36": [-2.14, -2.23, 0.02], "N32": [-0.82, 3.0, 0.13], "N34": [2.21, 2.25, 0.15], "N38": [0.9, -3.02, 0.11], "N11": [1.34, -1.36, -2.53], "N42": [3.07, -0.77, 0.07], "N66": [-1.71, -0.49, 2.7], "N12": [0.53, 1.89, -2.63], "N71": [1.35, -1.27, 2.72], "N72": [0.47, 1.77, 2.75], "Ga84": [0.04, -0.01, 3.41], "N6": [-1.81, -0.47, -2.9], "O160": [0.9, 0.06, -4.59]}}, "change of HSE06's formation energy in a cell of twice the area, eV": -0.02, "higher_forms_without_the_electronic_search": {"HSE06": [{"eV_higher": 0.14, "net_spin_moment_mu_B": 0, "broken_bonds_angstrom": {"N12–Ga157": 3.53}}], "r²SCAN": [{"eV_higher": 0.15, "net_spin_moment_mu_B": 0, "broken_bonds_angstrom": {"N12–Ga157": 3.78}}]}}, {"charge": "0", "formation_energy_eV": {"HSE06": 3.85, "HISS": 4.37, "r²SCAN": 3.95}, "in_HSE06": {"net_spin_moment_mu_B": 1, "atoms": [{"atom": "Ga51", "bonds_angstrom": {"N37": 1.949, "N36": 1.959, "N66": 2.011}, "bond_angles_degrees": [105.8, 106.3, 107.2], "iao_charge": 0.62, "iao_charge_in_the_clean_stack": 0.84}, {"atom": "Ga56", "bonds_angstrom": {"N42": 1.96, "N71": 1.961, "N38": 1.975}, "bond_angles_degrees": [104.9, 107.5, 110.9], "iao_charge": 0.63, "iao_charge_in_the_clean_stack": 0.85}, {"atom": "Ga57", "bonds_angstrom": {"N34": 1.944, "N72": 1.953, "N32": 1.965}, "bond_angles_degrees": [105.5, 107.8, 110.1], "iao_charge": 0.64, "iao_charge_in_the_clean_stack": 0.84}, {"atom": "Ga24", "bonds_angstrom": {"N12": 1.952, "N6": 1.985, "N11": 1.99}, "bond_angles_degrees": [107.2, 112.2, 114.3], "iao_charge": 0.58, "iao_charge_in_the_clean_stack": 0.84}], "distances_across_the_defect_angstrom": {"Ga56–Ga57": 2.97, "Ga51–Ga57": 3.03, "Ga51–Ga56": 3.04, "Ga51–Ga24": 3.14, "Ga57–Ga24": 3.42, "Ga56–Ga24": 3.45}, "largest_move_of_a_host_atom_angstrom": {"within 5 Å": 0.18, "beyond": 0.16}, "hirshfeld_spins": {"Ga24": 0.27, "Ga56": 0.11, "Ga57": 0.09, "N6": 0.07}, "hyperfine_couplings_MHz": [{"atom": "Ga24", "isotope": "Ga-69", "isotropic": 1576.8, "principal_values": [1505.9, 1509.4, 1715.2]}, {"atom": "Ga56", "isotope": "Ga-69", "isotropic": 585.4, "principal_values": [559.7, 560.6, 636.0]}, {"atom": "Ga57", "isotope": "Ga-69", "isotropic": 435.0, "principal_values": [413.5, 413.6, 477.9]}, {"atom": "Ga51", "isotope": "Ga-69", "isotropic": -93.4, "principal_values": [-113.6, -100.1, -66.6]}], "localised_orbitals": [{"eV": 0.08, "spin": "down", "filling": 1.0, "share_on_the_near_atoms": 0.72, "largest_shares": {"Ga51": 0.13, "Ga56": 0.11, "Ga57": 0.1, "Ga24": 0.06}}, {"eV": 2.25, "spin": "up", "filling": 1.0, "share_on_the_near_atoms": 0.84, "largest_shares": {"Ga24": 0.25, "Ga56": 0.11, "Ga57": 0.1, "N6": 0.07}}, {"eV": 3.56, "spin": "down", "filling": 0.0, "share_on_the_near_atoms": 0.74, "largest_shares": {"Ga24": 0.2, "Ga56": 0.1, "Ga57": 0.09, "Ga51": 0.09}}, {"eV": 4.1, "spin": "up", "filling": 0.0, "share_on_the_near_atoms": 0.47, "largest_shares": {"Ga51": 0.09, "Ga57": 0.09, "Ga56": 0.08, "Ga24": 0.03}}, {"eV": 4.18, "spin": "up", "filling": 0.0, "share_on_the_near_atoms": 0.67, "largest_shares": {"Ga51": 0.13, "Ga56": 0.12, "Ga57": 0.11, "Ga24": 0.06}}], "included_correction_for_periodic_images_eV": 0.0, "near_atoms_angstrom": {"Ga51": [-1.63, -0.47, 0.62], "Ga57": [0.5, 1.68, 0.82], "Ga56": [1.32, -1.18, 0.8], "Ga24": [-0.14, 0.02, -2.1], "N32": [-0.81, 2.98, 0.14], "N38": [0.9, -2.98, 0.12], "N11": [1.3, -1.28, -2.53], "N36": [-2.16, -2.26, 0.01], "N37": [-3.04, 0.75, 0.05], "N66": [-1.69, -0.48, 2.63], "N34": [2.22, 2.26, 0.14], "N42": [3.1, -0.77, 0.07], "N12": [0.5, 1.79, -2.62], "N71": [1.37, -1.28, 2.75], "N72": [0.48, 1.78, 2.77], "Ga84": [0.05, -0.01, 3.38], "N6": [-1.88, -0.49, -2.91]}}, "change of HSE06's formation energy in a cell of twice the area, eV": -0.02}, {"charge": "−1", "formation_energy_eV": {"HSE06": 6.81, "HISS": 7.8, "r²SCAN": 6.33}, "in_HSE06": {"net_spin_moment_mu_B": 0, "atoms": [{"atom": "Ga51", "bonds_angstrom": {"N37": 1.963, "N36": 1.974, "N66": 2.175, "Ga24": 2.719}, "bond_angles_degrees": [97.2, 97.7, 99.0, 100.4, 108.4, 150.4], "iao_charge": 0.54, "iao_charge_in_the_clean_stack": 0.84}, {"atom": "Ga56", "bonds_angstrom": {"N42": 1.976, "N71": 1.985, "N38": 2.046, "Ga57": 2.729}, "bond_angles_degrees": [96.4, 96.8, 101.5, 103.2, 111.2, 146.1], "iao_charge": 0.56, "iao_charge_in_the_clean_stack": 0.85}, {"atom": "Ga57", "bonds_angstrom": {"N34": 1.96, "N72": 1.977, "N32": 2.032, "Ga56": 2.729}, "bond_angles_degrees": [96.5, 97.6, 101.9, 103.4, 110.4, 144.9], "iao_charge": 0.56, "iao_charge_in_the_clean_stack": 0.84}, {"atom": "Ga24", "bonds_angstrom": {"N12": 2.006, "N6": 2.026, "N11": 2.037, "Ga51": 2.719}, "bond_angles_degrees": [88.5, 100.5, 109.9, 110.8, 120.3, 125.7], "iao_charge": 0.49, "iao_charge_in_the_clean_stack": 0.84}], "distances_across_the_defect_angstrom": {"Ga51–Ga24": 2.72, "Ga56–Ga57": 2.73, "Ga51–Ga56": 3.02, "Ga51–Ga57": 3.02, "Ga57–Ga24": 3.33, "Ga56–Ga24": 3.35}, "new_bonds_angstrom": {"Ga24–Ga51": 2.72, "Ga56–Ga57": 2.73}, "largest_move_of_a_host_atom_angstrom": {"within 5 Å": 0.37, "beyond": 0.22}, "localised_orbitals": [{"eV": 0.16, "spin": "both", "filling": 1.0, "share_on_the_near_atoms": 0.54, "largest_shares": {"Ga51": 0.08, "Ga24": 0.06, "Ga57": 0.06, "Ga56": 0.06}}, {"eV": 2.4, "spin": "both", "filling": 1.0, "share_on_the_near_atoms": 0.84, "largest_shares": {"Ga24": 0.17, "Ga56": 0.12, "Ga57": 0.12, "Ga51": 0.1}}, {"eV": 4.63, "spin": "both", "filling": 0.0, "share_on_the_near_atoms": 0.5, "largest_shares": {"Ga51": 0.1, "Ga56": 0.07, "Ga57": 0.07, "Ga24": 0.06}}, {"eV": 4.79, "spin": "both", "filling": 0.0, "share_on_the_near_atoms": 0.39, "largest_shares": {"Ga144": 0.07, "Ga51": 0.07, "Ga56": 0.06, "Ga57": 0.06}}], "included_correction_for_periodic_images_eV": 0.11, "near_atoms_angstrom": {"Ga51": [-1.59, -0.46, 0.38], "Ga56": [1.34, -1.04, 0.82], "Ga57": [0.58, 1.58, 0.86], "Ga24": [-0.25, -0.03, -1.94], "N32": [-0.77, 2.93, 0.17], "N38": [0.91, -2.92, 0.14], "N11": [1.27, -1.26, -2.5], "N66": [-1.66, -0.47, 2.55], "N12": [0.47, 1.74, -2.57], "N37": [-3.09, 0.76, 0.03], "N36": [-2.2, -2.3, 0.0], "N34": [2.27, 2.3, 0.16], "N42": [3.15, -0.76, 0.08], "Ga84": [0.06, 0.0, 3.36], "N71": [1.4, -1.28, 2.79], "N72": [0.51, 1.8, 2.82], "N6": [-1.94, -0.51, -2.95]}}, "change of HSE06's formation energy in a cell of twice the area, eV": -0.01, "higher_forms_without_the_electronic_search": {"r²SCAN": [{"eV_higher": 0.46, "net_spin_moment_mu_B": 0, "new_bonds_angstrom": {"Ga24–Ga57": 2.81, "Ga51–Ga56": 2.7}}]}}], "to_add_to_HSE06's_formation_energies_eV": {"with N from GaN that is in equilibrium with the element Ga": -1.12}, "charges_tried_and_not_held": {"HSE06": {"−2": "the charge or a change of bonds went elsewhere in the stack"}, "r²SCAN": {"−2": "the charge or a change of bonds went elsewhere in the stack", "−3": "the charge or a change of bonds went elsewhere in the stack", "−4": "the charge or a change of bonds went elsewhere in the stack"}}, "agreement_of_the_functionals": {"formation_energies_of_one_sign": "4 of 5"}, "run_times": ["r²SCAN relaxation in our DFT code, 30 runs (265 to 266 atoms): 59 to 1,618 s each on 16 vCPUs (AMD EPYC, Intel Xeon).", "search of the defect's forms with the learned potential PET-MAD, 2 runs (265 atoms): 287 to 517 s each on 16 vCPUs (AMD EPYC).", "r²SCAN single point with a search for lower states in our DFT code, 6 runs (265 to 266 atoms): 203 to 667 s each on 16 vCPUs (AMD EPYC, Intel Xeon).", "r²SCAN rough single points on the proposed forms in our DFT code, 5 runs (265 atoms): 142 to 387 s each on 16 vCPUs (AMD EPYC, Intel Xeon).", "relaxations with a learned potential, and not DFT, 10 runs (265 atoms): 8 to 18 s each on one shared H100.", "HSE06 relaxation in our DFT code, 5 runs (265 to 266 atoms): 371 to 719 s each on 16 vCPUs (AMD EPYC, Intel Xeon).", "HSE06 single point with a search for lower states in our DFT code (266 atoms): 41 s on one H200.", "HSE06 relaxation in our DFT code, 4 runs (265 atoms): 395 to 1,094 s each on 32 vCPUs (AMD EPYC, Intel Xeon).", "HSE06 single point with a search for lower states in our DFT code, 13 runs (265 atoms): 692 to 3,639 s each on 32 vCPUs (AMD EPYC, Intel Xeon).", "HISS single point with a search for lower states in our DFT code, 5 runs (265 atoms): 967 to 2,517 s each on 32 vCPUs (AMD EPYC, Intel Xeon).", "HISS single point with a search for lower states in our DFT code (266 atoms): 93 s on one H200.", "TASK single point with a search for lower states in our DFT code, 6 runs (265 to 266 atoms): 142 to 931 s each on 16 vCPUs (AMD EPYC, Intel Xeon).", "HSE06 relaxation in our DFT code (532 atoms): 36 s on one H200.", "HSE06 relaxation in our DFT code, 5 runs (531 atoms): 39 to 103 s each on one H100."]}